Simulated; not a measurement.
{"formula": "CeRh3", "space_group": "Pm-3m", "property": "relaxed structure and ground state", "method": {"name": "RPBE", "program": "dft", "in_general": "The crystal is relaxed with density functional theory in a plane-wave PAW code, using RPBE, a GGA functional, with spin. DFT starts from a learned potential's guess (PET-MAD or PET-OMat) where that lies near the starting structure, and from the starting structure too where the guess goes far. A few collinear magnetic orders are tried wherever a moment survives, and the relaxation keeps the starting symmetry unless such an order lowers it. All this is at 0 K, for perfectly ordered crystals, without zero-point energy, spin–orbit coupling, a Hubbard U or long-range dispersion forces."}, "notes": ["Ce's 4f electrons are in the valence. Functionals often place such levels poorly, and we haven't tested RPBE on them."], "structure": {"cell": {"a": 4.089}, "sites": [["Ce", "1a", 0, 0, 0], ["Rh", "3c", 0, 0.5, 0.5]], "relaxed_in": "RPBE", "starting_structure": "a measured one from the Crystallography Open Database", "before_relaxation": {"space_group": "Pm-3m", "cell": {"a": 4.023}, "sites": [["Ce", "1a", 0, 0, 0], ["Rh", "3c", 0, 0.5, 0.5]]}}, "values": {"volume_Å3_per_atom": 17.09, "density_g_per_cm3": 10.9, "formation_energy_eV_per_atom": -0.621, "band_gap_eV": 0.0, "magnetic_order": "none"}, "measured": ["Measured at an unlisted temperature: a = 4.023 Å (Harris et al., Journal of the Less-Common Metals 29, 299, 1972; COD 1524497). The relaxed volume is 5.0% larger."], "notes_on_the_results": {"notes": ["Relaxed CeRh₃: space group Pm-3m, 4 atoms in the primitive cell, 17.09 Å³ per atom, 10.90 g/cm³", "Neighbours: Ce has 12 Rh at 2.89 Å [cuboctahedron]. Rh has 4 Ce at 2.89 Å and 8 Rh at 2.89 Å [cuboctahedron].", "Formation energy: −0.621 eV per atom, from fcc Ce (space group Fm-3m) and fcc Rh (space group Fm-3m).", "Magnetism: no moments. No lower state came from starting with parallel or opposed spins.", "Band gap (RPBE): none, so it is a metal. The density of states at the Fermi level, averaged over about 0.1 eV, is 0.88 per eV per atom."]}, "run_times": {"this_calculation": ["RPBE single point, 9 runs: from 4 s (4 atoms, 128 k-points, spin-polarised) to 51 s (8 atoms, 216 k-points, spin-polarised, light settings) on 4 vCPUs (Intel Xeon), summing to 3.2 min.", "RPBE relaxation, 2 runs (4 atoms): 14 s (9×9×9 k-mesh, 6 steps) and 41 s (3,456 k-points, 4 steps) on 4 vCPUs (Intel Xeon).", "RPBE single point with band energies (4 atoms, 686 k-points, bands at 140 k-points): 9 s on 4 vCPUs (Intel Xeon).", "Together these used 17 vCPU-minutes."]}}